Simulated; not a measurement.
{"formula": "Fr2AgAmBr6", "space_group": "Fm-3m", "property": "electric field gradients and quadrupole couplings", "method": {"name": "r²SCAN+rVV10", "program": "dft", "known_error": "In our tests on 74 crystals, none a known magnet or with a U, 83 quadrupole couplings lay typically 10% from the measured ones, but small ones can be far off, and in four salts with nearly degenerate d orbitals Fe's Mössbauer splittings were mostly 1.6 to 3 times too large."}, "notes": ["The gradients are for atoms at rest. Vzz is the tensor's principal value of largest size. A coupling is the size of eQVzz/h, for the isotope's tabulated quadrupole moment Q (Stone, IAEA, INDC(NDS)-0833, 2021).", "Spin–orbit coupling is left out, which can move the gradients at and beside Am. In our tests it moved some heavy elements' by next to nothing, and Bi's in Bi₂Se₃ by over half.", "We haven't compared a gradient at Fr with measurement, so the known error doesn't cover it.", "The gradients are those of the magnetic state, whose order, uneven filling of the orbitals or slight distortion can give a site a gradient or an asymmetry that the structure's symmetry forbids. Where it makes a site's atoms differ, the largest is given. An NQR line leaves out the hyperfine field of that order, which would split it.", "The remaining notes are on the crystal's structure and ground state.", "Nearly all the compounds of Am and Fr from which the hull is built are copies of like elements' compounds, so a missing competing phase is likelier than usual.", "A partly filled 5f shell has several states in r²SCAN, and a calculation can end in one that is up to 0.1 eV per atom above the lowest, with another gap and another ranking of the magnetic orders. In our tests against measurement, r²SCAN bound trivalent americium too weakly, by about 0.8 eV for each Am atom, and tetravalent by 0.4. So it can make americium divalent where it really isn't.", "The ground state's moments on americium are the spins alone, without the orbital moments that spin–orbit coupling brings. In trivalent americium, the usual kind, the orbital moment cancels the spin, so americium may really have no moment.", "r²SCAN puts the filled 5f levels of americium too high and the empty ones too low, so the real gap may be much wider than r²SCAN's, as it was by 1.5 to 2 eV in our tests of three dioxides.", "r²SCAN+rVV10 can choose the wrong magnetic order, or give one to a crystal that really has none."], "caution": "The crystal's structure or ground state is in some doubt; see the notes after the results.", "values": {"sites": {"Fr": {"Vzz_1e21_V_per_m2": -0.66, "asymmetry": 0.04}, "Ag": {"Vzz_1e21_V_per_m2": -0.27, "asymmetry": 0.39}, "Am": {"Vzz_1e21_V_per_m2": null}, "Br": {"Vzz_1e21_V_per_m2": 13.5, "asymmetry": 0.1, "Vzz_axis": "along its bonds to Ag and Am", "isotope": "79Br", "quadrupole_coupling_size_MHz": 101, "highest_NQR_line_MHz": 50.3}}}, "structure": {"cell": {"a": 11.298}, "sites": [["Fr", "8c", 0.25, 0.25, 0.25], ["Ag", "4a", 0, 0, 0], ["Am", "4b", 0.5, 0.5, 0.5], ["Br", "24e", 0.2485, 0, 0]], "relaxed_in": "r²SCAN+rVV10", "starting_structure": "a guess, made by putting other elements into another crystal's structure, with its cell estimated from like compounds, by learned potentials and a fit to DFT's volumes"}, "ground_state": {"method": "r²SCAN+rVV10", "program": "dft", "energy_above_hull_meV_per_atom": 0, "magnetic_order": "antiferromagnetic"}, "notes_on_the_results": {"notes": ["In 10²¹ V/m², Vzz comes out as +3.51 (asymmetry 0.48) at Am. That isn't given as a value, since the f shell may be partly filled, and this calculation can't be relied on for which of its orbitals are filled.", "Among the atoms of Br, Vzz lies along 3 different directions.", "By Löwdin's projections, Br's p orbital along the axis of Vzz holds 1.75 electrons, and the two across it 1.88 each on average. These counts move charge from anions to cations, so they compare only between sites with like neighbours, and to about 0.03 electron. In our tests an imbalance of under 0.2 electron followed the gradient poorly.", "The remaining notes are on the crystal's structure and ground state.", "A distortion to a lower symmetry strains the crystal by up to 1.0% and shifts atoms by up to 0.02 Å, which is averaged out in the structure that is given."]}, "run_times": {"this_property": ["r²SCAN+rVV10 single point with electric field gradients (20 atoms, 64 k-points, spin-polarised): 2.9 min on 16 vCPUs (Intel Xeon).", "r²SCAN+rVV10 single point (20 atoms, 64 k-points, spin-polarised): 3.1 min on 16 vCPUs (Intel Xeon).", "Together these used 96 vCPU-minutes."]}}